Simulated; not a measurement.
{"formula": "TiCl3", "space_group": "C2/c", "property": "effective masses", "method": {"name": "r²SCAN+U+rVV10 without spin–orbit coupling or phonons, as the bare bands' conductivity masses, averaged over each edge's carriers at 300 K", "program": "The DFT code and BoltzTraP2 26.3.1"}, "notes": ["The layers lie in the ab plane.", "A carrier's mass is the harmonic mean over directions.", "The distance to the next band is the least at one k-point, among the states within 0.1 eV of the edge.", "The moments are held in their order, which a real crystal may have lost at 300 K. Another order, even of nearly the same energy, can halve or double a heavy mass.", "Values are capped at 50 mₑ. A heavier mass is only rough, and the interpolation's noise can make it far too light.", "These masses can depend strongly on the U, and with the same U two codes differed by a quarter in one of our tests. Real carriers in such a crystal may hop as small polarons, which are left out.", "The remaining notes are on the crystal's structure and ground state.", "In our tests on five chlorides and bromides, the gap in r²SCAN with a U was up to 1.5 eV too narrow.", "r²SCAN+U+rVV10 can choose the wrong magnetic order, or give one to a crystal that really has none.", "A U can give moments to a compound with one d electron that really has none, as it does the metal SrVO₃, and VO₂, whose ions really pair.", "With a U, an order of the d orbitals can distort a crystal far more than it really does."], "caution": "Some of these results are doubtful; see the notes after them.", "structure": {"cell": {"a": 6.107, "b": 10.847, "c": 11.642, "beta": 90.56}, "sites": [["Ti", "4e", 0, 0.0062, 0.25], ["Ti", "4e", 0, 0.328, 0.25], ["Cl", "8f", 0.149, 0.1673, 0.1291], ["Cl", "8f", 0.181, 0.1564, 0.6315], ["Cl", "8f", 0.1806, 0.4907, 0.1317]], "relaxed_in": "r²SCAN+U+rVV10 (U = 1.4 eV on Ti)", "starting_structure": "a measured one from the Crystallography Open Database"}, "values": {"electron_mass_mₑ": 17, "electron_masses_by_direction_mₑ": {"at 13° from a": 9.5, "at 13° from the normal to the ab plane": 16, "along b": "over 50"}, "electron_mass_within_layers_mₑ": 17, "electron_density_of_states_mass_mₑ": 10, "effective_density_of_conduction_states_at_300_K_per_cm3": 8e+20, "distance_to_the_next_conduction_band_of_its_spin_eV": 0.0, "hole_mass_mₑ": 11, "hole_masses_by_direction_mₑ": {"at 18° from [10−1]": 7.7, "along b": 9.3, "at 16° from [101]": 31}, "hole_mass_within_layers_mₑ": 10, "hole_density_of_states_mass_mₑ": 8.6, "effective_density_of_valence_states_at_300_K_per_cm3": 6.3e+20, "distance_to_the_next_valence_band_of_its_spin_eV": 0.0}, "ground_state": {"method": "r²SCAN+U+rVV10", "program": "dft", "energy_above_hull_meV_per_atom": 0, "magnetic_order": "antiferromagnetic", "kind_of_order_is_decided_in_this_method": false}, "notes_on_the_results": {"notes": ["Electrons: 9.49 mₑ at 13° from a, 15.7 at 13° from the normal to the ab plane and 86 along b, with a harmonic mean of 16.6. Within the layers the mass runs from 9.69 mₑ along a to 86 along b, with a harmonic mean of 17.4, or 16.2 with the heavier counted as 50. Their density-of-states mass, with all bands and valleys, is 10.1 mₑ. At the edge's own wavevector, the next band of its spin lies 0.04 eV higher. Among the states within 0.1 eV of the edge, that vertical distance falls to zero.", "The magnetic cell is twice as large as the crystal's primitive cell. That folds the bands, so the next band can be the same one, brought from another wavevector.", "The remaining notes are on the crystal's structure and ground state.", "The crystal's relaxation began in space group P-31c with 16 atoms in the primitive cell, and didn't keep that symmetry.", "The magnetic order is undecided, since the lowest states are too close to rank with confidence."], "on_the_method": {"known_error": "We have no test on magnets or on bands as narrow as its electrons' and holes', whose masses depend strongly on the functional and the U, and whose real carriers often hop as small polarons."}}, "run_times": {"this_property": ["r²SCAN+U+rVV10 single point with band energies, 7 runs (32 atoms, 48 k-points, spin-polarised): from 48 s (bands at 26 k-points) to 3.8 min (bands at 160 k-points) on 16 vCPUs (Intel Xeon), summing to 17 min.", "BoltzTraP2, band interpolation and Boltzmann transport (32 atoms, 24 bands, 181 irreducible k-points): 6 s on 4 vCPUs (AMD EPYC).", "Together these used 4.6 vCPU-hours."]}}